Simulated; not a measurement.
{"formula": "C14H18O7", "space_group": "P2_1", "property": "refractive index and optical absorption", "method": {"name": "r²SCAN+rVV10 by independent particles, moved to HSE06's gap, without excitons, local fields, phonons or spin–orbit coupling", "program": "dft", "known_error": "In our tests on three crystals of molecules or rare-gas atoms the refractive index was 6 to 9% too high, partly because their relaxed cells are denser than the measured ones."}, "notes": ["Local fields, which are strong in a molecule or a molecular ion, would lower the index most along its bonds, and can halve the birefringence, though they hardly changed a carbonate's.", "The onsets rest on HSE06's gap, which is too narrow in such crystals, and leave out excitons, which lower a real edge and so take back much of that error, or reverse it. In our two tests, that gap lay 0.3 and 0.4 eV above the measured edge of absorption.", "Coordinates of k are in the reciprocal axes of the conventional cell.", "The remaining notes are on the crystal's structure and ground state.", "In a crystal of molecules, the gap in r²SCAN+rVV10 was typically 35 to 45% narrower than by G₀W₀ in our tests."], "structure": {"cell": {"a": 8.919, "b": 6.127, "c": 12.698, "beta": 102.3}, "sites": [["C", "2a", 0.0295, 0, 0.152], ["C", "2a", 0.1041, 0.2159, 0.7831], ["C", "2a", 0.0995, 0.2191, 0.1934], ["C", "2a", 0.183, 0.698, 0.5845], ["C", "2a", 0.1906, 0.8433, 0.5017], ["C", "2a", 0.2685, 0.7369, 0.688], ["C", "2a", 0.2735, 0.8693, 0.1279], ["C", "2a", 0.2713, 0.1996, 0.2445], ["C", "2a", 0.2838, 0.0287, 0.5219], ["C", "2a", 0.2853, 0.1894, 0.4331], ["C", "2a", 0.3469, 0.7765, 0.0406], ["C", "2a", 0.3527, 0.0864, 0.1653], ["C", "2a", 0.3629, 0.9193, 0.7082], ["C", "2a", 0.3711, 0.0645, 0.6252], ["H", "2a", -0.0084, 0.3565, 0.0553], ["H", "2a", 0.0349, 0.2815, 0.2514], ["H", "2a", 0.0832, 0.5277, 0.9003], ["H", "2a", 0.095, 0.1112, 0.851], ["H", "2a", 0.0955, 0.1171, 0.7109], ["H", "2a", 0.1094, 0.5554, 0.5688], ["H", "2a", 0.1255, 0.8154, 0.4204], ["H", "2a", 0.2153, 0.2989, 0.8001], ["H", "2a", 0.1771, 0.282, 0.4164], ["H", "2a", 0.2607, 0.6279, 0.7538], ["H", "2a", 0.252, 0.2942, 0.058], ["H", "2a", 0.2894, 0.7565, 0.1965], ["H", "2a", 0.3191, 0.3649, 0.2598], ["H", "2a", 0.3798, 0.3067, 0.456], ["H", "2a", 0.4278, 0.9501, 0.7892], ["H", "2a", 0.4443, 0.2079, 0.6407], ["H", "2a", 0.4714, 0.0542, 0.205], ["H", "2a", 0.4537, 0.2138, 0.9847], ["O", "2a", 0.0184, 0.8702, 0.2395], ["O", "2a", 0.0911, 0.3671, 0.1057], ["O", "2a", 0.1155, 0.899, 0.0823], ["O", "2a", 0.2788, 0.746, 0.9483], ["O", "2a", 0.3014, 0.0728, 0.339], ["O", "2a", 0.3538, 0.2252, 0.0754], ["O", "2a", 0.4952, 0.7438, 0.077]], "relaxed_in": "r²SCAN+rVV10", "starting_structure": "a measured one from the Crystallography Open Database"}, "values": {"refractive_index_at_long_wavelengths": 1.63, "electronic_permittivity": 2.67, "refractive_index_at_589_nm": 1.66, "refractive_index_at_589_nm_by_polarisation": {"at 15° from a": 1.6, "along b": 1.64, "at 27° from c": 1.73}, "birefringence_at_long_wavelengths": 0.114, "birefringence_at_589_nm": 0.125, "abbe_number": 39, "onset_of_direct_absorption_at_1_per_μm_eV": 5.63, "onset_above_band_gap_eV": 0.02, "onset_of_direct_absorption_at_10_per_μm_eV": 5.65, "direct_absorption_at_589_nm_per_μm": 0, "efficiency_of_an_ideal_solar_cell_0.5_μm_thick_by_direct_absorption_percent": 0.0}, "ground_state": {"method": "r²SCAN+rVV10", "program": "dft", "energy_above_hull_meV_per_atom": 223, "magnetic_order": "none"}, "notes_on_the_results": {"notes": ["Every transition is moved up by 0.93 eV, which makes the least direct gap 5.63 eV, as in HSE06. The band gap in HSE06 is 5.61 eV, and without phonons nothing is absorbed between the two.", "The transition across r²SCAN+rVV10's least direct gap, at a point near k = (0.15, 0.38, −0.03), is weak: its Kane energy 2|p|²/m is 0.18 eV, as a mean over polarisations. The first transition at that point whose mean Kane energy is 1 eV or more lies 0.41 eV higher. But absorption is strong just above that gap, so the transition across the least direct gap doesn't describe the edge.", "The polarisations' onsets lie close together: their spread, from where one reaches 1 per μm to where all do, is 0.01 eV.", "Up to 13 eV, the mean ε₂, smoothed by 0.1 eV, has peaks of 4.3 at 6.2 eV and 1.2 at 8.2 eV.", "The remaining notes are on the crystal's structure and ground state.", "Its volume ends 6% smaller than in the measured structure from which it began. The calculation leaves out thermal and zero-point expansion."]}, "run_times": {"this_property": ["HSE06 single point with band energies (78 atoms, 12 k-points, bands at 7 k-points): 88 s on 32 vCPUs (Intel Xeon).", "r²SCAN+rVV10 single point with independent-particle optics (78 atoms, 32 k-points, 16-point k-mesh for the optics, 290 bands, k·p interpolation between the k-points): 70 s on 16 vCPUs (Intel Xeon).", "r²SCAN+rVV10 single point with independent-particle optics (78 atoms, 32 k-points, 1 k-point for the optics, 121 empty bands): 93 s on 16 vCPUs (Intel Xeon).", "Together these used 90 vCPU-minutes."]}}